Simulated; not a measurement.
{"formula": "WSiO5", "space_group": "C2/c", "property": "spin–orbit splittings at the band edges", "method": {"name": "r²SCAN with spin–orbit coupling", "program": "dft", "known_error": "In our tests on 11 semiconductors with no atom heavier than tellurium, r²SCAN's split-off energies were typically 5% under the measured ones (in Carrier and Wei, arXiv:cond-mat/0403409), while its gaps are usually too narrow, and its spin splittings have had only one test against measurement (Sakano et al., arXiv:1205.3005)."}, "notes": ["The bands, and so the gap, were made self-consistent with spin–orbit coupling, with no atom moved.", "The crystal has an inversion, which with time reversal keeps every level twofold, so no band's spins are split.", "Coordinates of k are in the reciprocal axes of the conventional cell.", "The remaining notes are on the crystal's structure and ground state.", "The gap in r²SCAN is typically 20 to 30% too narrow, by our tests."], "structure": {"cell": {"a": 7.431, "b": 7.416, "c": 7.341, "beta": 119.51}, "sites": [["W", "4a", 0, 0, 0], ["Si", "4e", 0, 0.3775, 0.25], ["O", "4e", 0, 0.9345, 0.25], ["O", "8f", -0.001, 0.2457, 0.072], ["O", "8f", 0.2054, 0.5005, 0.3517]], "relaxed_in": "r²SCAN", "starting_structure": "a calculated one from the Alexandria database"}, "values": {"r²SCAN_gap_without_the_coupling_eV": 2.89, "r²SCAN_gap_with_the_coupling_eV": 2.83, "valence_top_at": "zone-boundary point k = (0.5, 0.5, 0)", "conduction_bottom_at": "zone-boundary point k = (0.5, 0.5, 0)", "valence_spin_splitting_meV": 0, "valence_spin_splitting_coefficient_α_eV_Å": 0, "conduction_spin_splitting_meV": 0, "conduction_spin_splitting_coefficient_α_eV_Å": 0}, "ground_state": {"method": "r²SCAN", "program": "dft", "energy_above_hull_meV_per_atom": 62, "magnetic_order": "none"}, "notes_on_the_results": {"notes": ["Without the coupling, neither edge is a threefold level that lies clear of the other bands, so no split-off energy is given."]}, "run_times": {"this_property": ["r²SCAN+SOC single point with band energies (14 atoms, 54 k-points, with a search for the band edges): 74 s on 16 vCPUs (AMD EPYC)."]}}